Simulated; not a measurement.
{"material": "amorphous Al₅₉Si₄₁ oxide", "family": "silicate glasses and oxynitrides", "design": {"base": "Al", "second": "Si", "second_percent": 41, "third": null, "third_percent": 0, "fourth": null, "fourth_percent": 0, "nitrogen": 0}, "nominal_atomic_percent": {"Al": 21.81, "O": 63.03, "Si": 15.16}, "method": "One cell of this glass, which learned potentials quenched from the melt and DFT then relaxed. One cell's values scatter about the glass's. Springs kept the hot anions from pairing. So fast a quench leaves more disorder than a real glass has, and the composition may really crystallise or unmix. VASP then calculated the cells in r²SCAN+rVV10 at one k-point, without spin. A cell counts as relaxed if no force is over 0.15 eV/Å. A learned potential proposes how the ions follow a strain or a field, and directions in which it slides are pinned. That can leave one cell's modulus a fifth too high. The moduli are Voigt's averages, an upper bound. Neighbours are counted within 1.32 times the cation's usual distance to its three nearest anions, and their means are over the cations. The mean bond length averages each kind of bond's median. The formation energy is from the elements' crystals and molecules, whose runs had their own cutoff and k-meshes, with no correction. The electrons' responses are plain r²SCAN's. The spectrum is of independent electrons on a finer mesh, with the empty bands raised by HSE06's shift. Tauc's line is fitted where α is 30,000 to 200,000 per cm, and no gap is given where it ends well below the cells' lowest transitions. The index is at 633 nm, from ε∞ in a finite field, with that spectrum's dispersion.", "check_against_measurements": {"summary": "Against measurements on dense films and bulk glasses of oxides and oxynitrides, this method's mean error, and its root-mean-square error in a change, were: density 1% low and 5% (45 cases); Young's modulus 18% low and 21% (29 cases); index 1% high and 3% (34 cases); dielectric constant κ 3% low and 37% (76 cases); Tauc gap 13% low and 23% (31 cases, and 1 with no value). Over amorphous materials of all sorts, they were 1% high and 2% for 50 bond lengths, and 1% high and 13% for 53 coordination numbers. No formation energy or thermal conductivity was compared.", "properties": {"density": {"bar": "met", "least_change_taken_as_resolved": "12%"}, "Young's modulus": {"bar": "missed, with an error in a change of 21% (23% among films), against a bar of 11% and 64% for predicting no change", "least_change_taken_as_resolved": "26%"}, "refractive index": {"bar": "missed, with an error in a change of 4.1% among films, against a bar of 3.5% and 19% for predicting no change", "least_change_taken_as_resolved": "7%"}, "dielectric constant κ": {"bar": "missed, with an error in a change of 37% (45% among films), against a bar of 15% and 90% for predicting no change", "least_change_taken_as_resolved": "45%"}, "Tauc gap": {"bar": "missed, with an error in a change of 23%, against a bar of 9% and 39% for predicting no change", "least_change_taken_as_resolved": "26%"}, "mean bond length": {"bar": "missed, with an error in a change of 2.7% among films, against a bar of 2% and 22% for predicting no change", "least_change_taken_as_resolved": "4%"}, "mean coordination number": {"bar": "missed, with an error in a change of 13% (15% among films), against a bar of 10% and 69% for predicting no change", "least_change_taken_as_resolved": "17%"}}}, "atoms_in_the_cell": {"Al": 22, "O": 63, "Si": 15}, "density_g_per_cm3": 2.653, "youngs_modulus_gpa": 95.866, "mean_coordination": 4.162, "mean_bond_length_angstrom": 1.72, "formation_energy_ev_per_atom": -3.053, "static_dielectric_constant": 5.847, "refractive_index": 1.571, "tauc_gap_ev": 6.084, "bulk_modulus_gpa": 63.151, "shear_modulus_gpa": 38.439, "electronic_dielectric_constant": 2.435, "hse06_gap_between_levels_at_gamma_ev": 5.48, "failures": [], "structure_from_the_learned_potential": {"cubic_cell_side_angstrom": 10.831, "positions_angstrom": {"Al": [[4.724, 3.959, 7.585], [6.812, 8.005, 6.265], [6.639, 8.217, 1.434], [7.421, 0.292, 5.549], [3.963, 7.693, 4.911], [9.573, 3.809, 10.792], [2.041, 2.34, 3.87], [9.287, 2.087, 7.34], [3.006, 0.759, 1.167], [5.113, 10.239, 6.668], [2.624, 5.916, 1.005], [7.603, 5.554, 0.644], [10.166, 2.638, 4.926], [10.362, 4.82, 7.678], [7.198, 2.244, 10.811], [5.661, 2.117, 2.201], [1.405, 8.395, 10.023], [4.296, 10.805, 3.902], [0.065, 6.515, 0.692], [6.529, 6.37, 3.515], [8.533, 1.198, 2.649], [10.807, 8.163, 4.544]], "O": [[6.239, 2.738, 3.724], [4.254, 3.94, 9.247], [1.065, 5.708, 1.95], [5.164, 8.517, 5.981], [7.849, 10.778, 3.696], [9.478, 8.612, 3.52], [1.884, 10.027, 9.583], [10.807, 6.431, 4.151], [1.008, 9.59, 4.33], [7.801, 9.28, 5.545], [10.778, 8.045, 6.274], [6.263, 1.325, 9.665], [0.658, 3.733, 3.971], [1.63, 6.709, 10.566], [0.674, 1.458, 4.869], [3.813, 10.117, 7.738], [2.726, 9.858, 1.332], [4.408, 0.888, 2.404], [0.881, 5.813, 7.288], [9.396, 5.719, 0.706], [2.851, 0.659, 4.633], [8.857, 2.711, 3.638], [3.962, 9.015, 3.585], [10.13, 0.841, 2.24], [7.722, 3.978, 5.57], [10.76, 8.324, 0.325], [8.1, 8.682, 0.688], [1.476, 10.544, 6.796], [3.757, 4.541, 6.225], [7.546, 4.991, 3.195], [2.435, 5.635, 4.088], [3.332, 1.85, 10.731], [10.226, 4.275, 9.272], [10.16, 3.45, 6.529], [0.564, 1.044, 10.817], [3.41, 7.254, 1.736], [7.191, 6.2, 9.913], [1.757, 8.194, 8.17], [5.45, 3.038, 0.734], [3.275, 4.392, 0.783], [6.89, 8.231, 3.303], [10.403, 1.218, 8.303], [7.083, 7.864, 7.911], [8.877, 1.294, 5.793], [7.813, 3.865, 0.331], [5.21, 2.288, 7.306], [10.686, 3.293, 1.219], [2.534, 7.54, 5.851], [9.483, 10.232, 9.901], [6.655, 0.162, 7.259], [5.218, 9.115, 1.224], [6.083, 5.072, 7.379], [6.459, 6.489, 1.649], [9.283, 7.674, 9.274], [1.774, 1.67, 2.209], [4.813, 6.104, 4.261], [7.182, 6.514, 5.395], [7.195, 1.423, 1.581], [9.009, 1.934, 10.438], [3.495, 3.346, 3.9], [5.562, 0.137, 5.082], [7.766, 2.52, 7.984], [8.615, 5.729, 7.518]], "Si": [[3.68, 4.768, 4.662], [8.088, 9.171, 3.919], [10.107, 0.893, 9.825], [2.273, 9.854, 8.031], [6.43, 1.63, 8.112], [9.3, 8.775, 10.488], [1.421, 0.006, 5.204], [4.043, 3.303, 10.696], [7.353, 5.24, 6.487], [0.306, 1.781, 1.411], [0.936, 5.327, 3.569], [7.991, 6.845, 8.728], [3.791, 8.785, 1.88], [1.251, 7.293, 6.829], [7.531, 3.628, 4.0]]}}, "structure_relaxed_by_dft": {"cubic_cell_side_angstrom": 10.819, "positions_angstrom": {"Al": [[4.716, 3.958, 7.571], [6.815, 7.994, 6.251], [6.619, 8.21, 1.425], [7.417, 0.293, 5.543], [3.965, 7.69, 4.91], [9.563, 3.811, 10.792], [2.044, 2.333, 3.877], [9.281, 2.09, 7.326], [2.997, 0.752, 1.172], [5.116, 10.226, 6.665], [2.623, 5.913, 1.005], [7.594, 5.547, 0.652], [10.158, 2.635, 4.915], [10.37, 4.806, 7.673], [7.188, 2.243, 10.801], [5.653, 2.104, 2.195], [1.396, 8.392, 10.012], [4.297, 10.797, 3.904], [0.066, 6.515, 0.703], [6.519, 6.362, 3.505], [8.528, 1.195, 2.641], [10.78, 8.144, 4.532]], "O": [[6.235, 2.733, 3.711], [4.25, 3.93, 9.235], [1.065, 5.702, 1.948], [5.169, 8.511, 5.976], [7.838, 10.771, 3.688], [9.46, 8.595, 3.497], [1.876, 10.027, 9.579], [10.769, 6.41, 4.148], [0.998, 9.567, 4.317], [7.799, 9.271, 5.534], [10.755, 8.029, 6.263], [6.26, 1.324, 9.653], [0.656, 3.72, 3.966], [1.628, 6.714, 10.561], [0.67, 1.454, 4.861], [3.801, 10.111, 7.716], [2.701, 9.843, 1.348], [4.401, 0.88, 2.402], [0.892, 5.805, 7.276], [9.388, 5.709, 0.714], [2.847, 0.65, 4.628], [8.855, 2.707, 3.622], [3.964, 9.012, 3.591], [10.123, 0.82, 2.234], [7.721, 3.971, 5.555], [10.744, 8.32, 0.336], [8.078, 8.676, 0.679], [1.454, 10.532, 6.786], [3.732, 4.549, 6.234], [7.549, 4.991, 3.18], [2.423, 5.633, 4.089], [3.325, 1.842, 10.723], [10.215, 4.279, 9.272], [10.154, 3.449, 6.519], [0.571, 1.054, 10.805], [3.407, 7.241, 1.755], [7.2, 6.185, 9.904], [1.738, 8.192, 8.167], [5.445, 3.032, 0.734], [3.266, 4.384, 0.791], [6.869, 8.223, 3.293], [10.398, 1.226, 8.29], [7.092, 7.846, 7.895], [8.868, 1.3, 5.78], [7.804, 3.858, 0.343], [5.211, 2.29, 7.285], [10.666, 3.286, 1.235], [2.538, 7.547, 5.852], [9.482, 10.222, 9.881], [6.658, 0.16, 7.256], [5.201, 9.116, 1.223], [6.08, 5.062, 7.361], [6.44, 6.483, 1.64], [9.289, 7.663, 9.263], [1.779, 1.666, 2.213], [4.806, 6.098, 4.264], [7.182, 6.505, 5.377], [7.185, 1.41, 1.576], [8.998, 1.935, 10.427], [3.493, 3.342, 3.905], [5.567, 0.14, 5.077], [7.763, 2.529, 7.97], [8.618, 5.712, 7.507]], "Si": [[3.669, 4.77, 4.667], [8.073, 9.162, 3.905], [10.101, 0.898, 9.813], [2.26, 9.852, 8.021], [6.429, 1.631, 8.099], [9.289, 8.77, 10.476], [1.41, 10.819, 5.192], [4.035, 3.297, 10.687], [7.354, 5.233, 6.473], [0.311, 1.775, 1.42], [0.926, 5.315, 3.564], [7.998, 6.828, 8.714], [3.779, 8.776, 1.89], [1.251, 7.29, 6.82], [7.53, 3.625, 3.984]]}}, "run_times": ["melt and quench on the learned potential PET-MAD-S 1.6 (with VASP's single points, to correct its pressure), 4 runs (100 atoms): 6,080 to 8,054 s each on 4 vCPUs (AMD EPYC).", "r²SCAN+rVV10 relaxation in VASP, 6 runs (100 to 103 atoms): 155 to 364 s each on 16 vCPUs (AMD EPYC).", "r²SCAN response to a field in VASP, 4 runs (100 to 103 atoms): 439 to 1,642 s each on 16 vCPUs (AMD EPYC, Intel Xeon).", "r²SCAN+rVV10 force constants in VASP, 4 runs (100 to 103 atoms): 349 to 525 s each on 16 vCPUs (AMD EPYC, Intel Xeon).", "r²SCAN+rVV10 elastic constants in VASP, 6 runs (100 to 103 atoms): 542 to 925 s each on 16 vCPUs (AMD EPYC).", "HSE06 levels in VASP, 4 runs (100 to 103 atoms): 79 to 111 s each on 16 vCPUs (AMD EPYC, Intel Xeon).", "r²SCAN optical spectrum in VASP, 4 runs (100 to 103 atoms): 299 to 485 s each on 16 vCPUs (AMD EPYC).", "melt and quench on the learned potential PET-MAD-S 1.6, 2 runs (100 to 103 atoms): 3,908 to 9,399 s each on 4 vCPUs (AMD EPYC, Intel Xeon)."]}